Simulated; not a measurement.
{"formula": "GeTeSe", "space_group": "P1", "property": "spin–orbit splittings at the band edges", "method": {"name": "r²SCAN with spin–orbit coupling", "program": "dft", "known_error": "In our tests on 11 semiconductors with no atom heavier than tellurium, r²SCAN's split-off energies were typically 5% under the measured ones (in Carrier and Wei, arXiv:cond-mat/0403409), while its gaps are usually too narrow, and its spin splittings have had only one test against measurement (Sakano et al., arXiv:1205.3005)."}, "notes": ["The bands, and so the gap, were made self-consistent with spin–orbit coupling, with no atom moved.", "Coordinates of k are in the reciprocal axes of the conventional cell."], "caution": "The crystal's structure or ground state is in some doubt; see the notes after the results.", "structure": {"cell": {"a": 3.849, "b": 6.477, "c": 7.692, "alpha": 97.2, "beta": 102.47, "gamma": 90.5}, "sites": [["Ge", "1a", 0, 0, 0], ["Ge", "1a", 0.1528, 0.5751, 0.292], ["Te", "1a", 0.0392, 0.1877, 0.3216], ["Te", "1a", 0.4128, 0.1046, 0.8005], ["Se", "1a", 0.02, 0.6314, 0.9882], ["Se", "1a", 0.7349, 0.7234, 0.4626]], "relaxed_in": "r²SCAN+rVV10", "starting_structure": "a calculated one from the Alexandria database"}, "values": {"r²SCAN_gap_without_the_coupling_eV": 0.46, "r²SCAN_gap_with_the_coupling_eV": 0.41, "valence_top_at": "near k = (−0.04, 0.07, 0.19)", "conduction_bottom_at": "near k = (−0.01, 0.39, 0.14)", "valence_spin_splitting_meV": 190, "conduction_spin_splitting_meV": 88}, "ground_state": {"method": "r²SCAN+rVV10", "program": "dft", "energy_above_hull_meV_per_atom": 72, "magnetic_order": "none"}, "notes_on_the_results": {"notes": ["Without the coupling, neither edge is a threefold level that lies clear of the other bands, so no split-off energy is given.", "Spins at the valence edge: the band's two branches lie 188 meV apart. The edge lies 0.184 Å⁻¹ from Γ, where time reversal makes them meet, and 214 meV higher than the band there. That is more than the splitting, so the edge has been moved by something else, and no linear coefficient describes it. Close to Γ the band's branches part by 2αk, with α of 1.37 eV Å roughly along [0 3 1], 0.91 roughly along [3 −1 2], and 0.27 at right angles to both, which doesn't count as the edge's.", "Spins at the conduction edge: the band's two branches lie 88 meV apart. The edge lies 0.146 Å⁻¹ from the zone-boundary point k = (0, 0.5, 0), where time reversal makes them meet, and 96 meV lower than the band there. That is more than the splitting, so the edge has been moved by something else, and no linear coefficient describes it. Close to that point the band's branches part by 2αk, with α of 0.76 eV Å roughly along [1 1 −3], 0.55 roughly along [2 −1 0], and next to nothing at right angles to both, which doesn't count as the edge's.", "The remaining notes are on the crystal's structure and ground state.", "In r²SCAN+rVV10, a gap as narrow as this crystal's is often half the real one, or less."]}, "run_times": {"this_property": ["r²SCAN single point, 2 runs (6 atoms): 10 s (54 k-points) and 27 s (224 k-points) on 4 vCPUs (AMD EPYC).", "r²SCAN single point with band energies (6 atoms, 128 k-points, bands at 380 k-points): 16 s on 16 vCPUs (AMD EPYC).", "r²SCAN single point with band energies, 2 runs (6 atoms, 128 k-points): 19 s (bands at 15 k-points) and 28 s (bands at 90 k-points) on 4 vCPUs (AMD EPYC).", "r²SCAN+SOC single point with band energies (6 atoms, 84 k-points, with a search for the band edges over many further k-points): 26 s on 16 vCPUs (AMD EPYC).", "Together these used 17 vCPU-minutes."]}}